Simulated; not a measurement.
{"formula": "InGa3N4", "space_group": "P-43m", "property": "Seebeck coefficient against doping and temperature", "of": {"carriers": "holes"}, "method": {"name": "Boltzmann equation at a constant relaxation time, on r²SCAN's bands with spin–orbit coupling", "program": "The DFT code and BoltzTraP2 26.3.1"}, "notes": ["BoltzTraP2 interpolated the bands from 166 k-points that symmetry leaves distinct, and misses further points near the edges by about 1 meV.", "Each mass is that of one parabolic band with as many holes and the same conductivity or Seebeck coefficient.", "While one sign of carrier conducts, the coefficient depends on how the relaxation time changes with energy, and not on its length. The second set of values has scattering in proportion to the density of states, which in doped crystals missed measurements by more, nearly always falling short, and sometimes had the wrong sign.", "Doping only moves the Fermi level in the static crystal's bands, which is crude at 10²¹ per cm³. Phonon drag and polarons are left out, and whether the crystal can be so doped or so heated isn't calculated.", "The remaining notes are on the crystal's structure and ground state.", "The gap in r²SCAN is typically 20 to 30% too narrow, by our tests."], "caution": "Some of these results are doubtful; see the notes after them.", "structure": {"cell": {"a": 4.623}, "sites": [["In", "1a", 0, 0, 0], ["Ga", "3c", 0, 0.5, 0.5], ["N", "4e", 0.2645, 0.2645, 0.2645]], "relaxed_in": "r²SCAN", "starting_structure": "a calculated one from the Alexandria database"}, "values": {"net_doping_per_cm3": [1e+18, 1e+19, 1e+20, 1e+21], "seebeck_coefficient_microvolt_per_K": {"300 K": [665, 467, 272, 98], "600 K": [747, 549, 352, 163], "900 K": [794, 598, 400, 207]}, "seebeck_coefficient_with_scattering_by_density_of_states_microvolt_per_K": {"300 K": [615, 418, 230, 76], "600 K": [707, 509, 313, 132], "900 K": [563, 554, 359, 170]}, "conductivity_over_relaxation_time_1e18_per_ohm_m_s": {"300 K": [0.023, 0.23, 2.3, 24], "600 K": [0.024, 0.24, 2.4, 24], "900 K": [0.024, 0.24, 2.4, 24]}, "undoped_seebeck_coefficient_microvolt_per_K": {"900 K": -525}, "undoped_seebeck_coefficient_with_scattering_by_density_of_states_microvolt_per_K": {"900 K": -701}, "undoped_conductivity_over_relaxation_time_1e18_per_ohm_m_s": {"900 K": 0.0024}, "undoped_carriers_of_each_sign_per_cm3": {"900 K": 1.2e+16}, "fermi_level_below_the_valence_band_top_eV": {"300 K": [-0.13, -0.07, -0.01, 0.1], "600 K": [-0.32, -0.2, -0.07, 0.08], "900 K": [-0.52, -0.34, -0.16, 0.05]}, "conductivity_mass_in_electron_masses": {"300 K": [1.2, 1.2, 1.2, 1.2], "600 K": [1.2, 1.2, 1.2, 1.2], "900 K": [1.2, 1.2, 1.2, 1.2]}, "seebeck_mass_in_electron_masses": {"300 K": [3.8, 3.8, 3.8, 3.5], "600 K": [3.6, 3.6, 3.6, 3.5], "900 K": [3.5, 3.5, 3.5, 3.4]}, "highest_power_factor_over_relaxation_time_1e10_W_per_m_K2_s": {"300 K": 25, "600 K": 65, "900 K": 100}, "doping_at_that_power_factor_per_cm3": {"300 K": 6e+20, "600 K": 1e+21, "900 K": 1e+21}, "seebeck_coefficient_at_that_power_factor_microvolt_per_K": {"300 K": 136, "600 K": 163, "900 K": 207}, "gap_of_these_bands_eV": 1.36}, "ground_state": {"method": "r²SCAN", "program": "dft", "energy_above_hull_meV_per_atom": 55, "magnetic_order": "none"}, "notes_on_the_results": {"notes": ["The bands have a gap of 1.36 eV, against a gap of 1.37 eV without spin–orbit coupling.", "Within 0.3 eV of their top, the valence bands have maxima at Γ (one valley, shared by 2 bands) and at Γ (one valley, 0.02 eV lower).", "At 900 K and light doping, the undoped crystal's own electrons and holes shrink the second set's values, which then hang on the gap.", "The undoped values hang on the gap, and the coefficient above all on the assumption that electrons and holes have the same relaxation time. At 900 K they hold only for a perfect crystal, since a real one's defects can outnumber so few carriers. At 900 K the coefficient can be tens of μV/K off, since the sums count no state over 18 kT from the Fermi level. At 300 and 600 K the gap is too wide for the sums to give them.", "The highest power factor is sought among the dopings of 10¹⁷ to 10²¹ per cm³ that give the coefficient the carriers' own sign, and leave the Fermi level within 0.5 eV of the gap. At 600 and 900 K it is still rising at one of those limits."], "on_the_method": {"known_error": "In our only tests with gaps over 1 eV in r²SCAN, on three oxides and TiCoSb, whose gaps reach 2.2 eV, it fell short of all 14 measured coefficients, typically by a third."}}, "run_times": {"this_property": ["r²SCAN+SOC single point with band energies, 4 runs (8 atoms, 5×5×5 k-mesh): from 6 s (bands at 8 k-points) to 25 s (bands at 67 k-points) on 4 vCPUs, summing to 62 s.", "BoltzTraP2, band interpolation and Boltzmann transport (8 atoms, 10 bands, 166 irreducible k-points): 11 s on 4 vCPUs (AMD EPYC).", "BoltzTraP2, band interpolation and search for valleys (8 atoms, 10 bands, 166 irreducible k-points): 11 s on 4 vCPUs (AMD EPYC).", "Together these used 5.6 vCPU-minutes."]}}